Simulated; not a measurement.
{"formula": "La5As4Te", "space_group": "Immm", "property": "optical response and colour of a metal", "method": {"name": "r²SCAN+rVV10", "program": "dft", "known_error": "In our tests on 21 metals, its reflectance near 633 nm missed the measured one by 4 percentage points in the median, but by 19 to 28 in copper, TiN and AuAl₂, and in an earlier test by 38 in VN."}, "notes": ["The spectrum is that of independent particles, without local fields or spin–orbit coupling. The free electrons' damping isn't calculated, but taken as 0.1 eV. The transitions between bands are smeared by 0.1 eV, and their lifetimes, which would smooth peaks and dips, are left out.", "A reflectance is a flat surface's at normal incidence, and the colour is that of its mirror reflection in daylight. They and ε are means over polarisations. The film is free-standing and has that mean ε, and the sunlight is AM1.5G. The sphere is far smaller than the wavelength, and a value for a range is a mean over photon energy.", "r²SCAN+rVV10 misplaces the f levels of La, so the transitions from or to them are unreliable.", "The lowest plasmon is taken as the first energy at which ε₁ rises through zero with an ε₂ under 2, or under 5 if that zero is sharp. The strongest peak of energy loss can lie far higher."], "caution": "The crystal's structure or ground state is in some doubt; see the notes after the results.", "structure": {"cell": {"a": 4.389, "b": 6.242, "c": 22.085}, "sites": [["La", "2a", 0, 0, 0], ["La", "4i", 0, 0, 0.1989], ["La", "4i", 0, 0, 0.3904], ["As", "4j", 0.5, 0, 0.0992], ["As", "4j", 0.5, 0, 0.2978], ["Te", "2d", 0.5, 0, 0.5]], "relaxed_in": "r²SCAN+rVV10", "starting_structure": "a calculated one from the Alexandria database"}, "values": {"unscreened_plasma_energy_of_free_electrons_eV": 2.79, "least_unscreened_plasma_energy_over_polarisations_eV": 2.46, "polarisation_of_plasmon_and_onset": "along b", "lowest_plasmon_eV": 0.92, "interband_onset_eV": 1.41, "width_of_clear_window_above_plasmon_eV": 0.5, "reflectance_percent": {"450 nm": 33, "550 nm": 32, "633 nm": 34, "650 nm": 34}, "permittivity_at_633_nm": {"ε1": 10, "ε2": 7.9}, "interband_ε2": {"0.5 eV": 3.0, "0.75 eV": 0.73, "1 eV": 0.31, "1.25 eV": 0.29, "1.5 eV": 2.0, "2 eV": 7.9, "3 eV": 8.2, "5 eV": 8.4}, "colour_CIELAB": {"L*": 64, "a*": 2, "b*": 0, "C*": 2}, "sunlight_absorbed_by_an_opaque_piece_percent": 67, "daylight_through_a_10_nm_film_percent": 46, "width_of_hyperbolic_range_eV": 0.0, "absorption_of_a_small_sphere_in_water_um2_per_um3": {"400 to 700 nm": 9.7, "700 to 1350 nm": 2.4}, "mean_interband_ε2_from_800_to_2500_nm": 0.89}, "ground_state": {"method": "r²SCAN+rVV10", "program": "dft", "energy_above_hull_meV_per_atom": 10, "magnetic_order": "none"}, "notes_on_the_results": {"notes": ["The free electrons' plasma energy is 2.79 eV (2.8 along a, 3.1 along b and 2.5 along c). The plasmon is given for light polarised along b, where the crystal conducts best. With the transitions between bands, the lowest plasmon lies at 0.92 eV, where that polarisation's ε₁ rises through zero and ε₂, with the free electrons' part, is 1.3. By axis, the lowest plasmons are: 0.92 eV along a, 0.92 eV along b and 0.93 eV along c.", "Up to 8 eV, the mean ε₂ of the transitions between bands has a local peak of 11 at 4.2 eV. For light polarised along b, the ε₂ of the transitions between bands first reaches 1 at 1.41 eV. It stays under 1 from the plasmon up to 1.41 eV, which is a clear window of 0.50 eV.", "Between 0.5 and 5 eV, a small sphere of it in water absorbs with its most prominent peak at 0.81 eV, where its cross-section for each volume is 43 μm² per μm³ and ε is −3.5 + 1.8i for the polarisation that absorbs most. The sphere's plasmon needs ε₁ near −3.5 and a small ε₂.", "From 6.03 eV to 6.10 eV, ε₁ is negative for one polarisation and positive for another. But to count as hyperbolic it has to be larger in size than ε₂ in both, and no such range is 0.05 eV wide. Within that stretch it comes nearest at 6.07 eV, where ε is 0.28 + 10i along a, 0.19 + 9.7i along b and −0.32 + 9.5i along c.", "The remaining notes are on the crystal's structure and ground state.", "Another structure of this formula, one built by analogy with a form of Th₅As₄Te, in space group C2/m, lies 10 meV per atom below the crystal."]}, "run_times": {"this_property": ["r²SCAN+rVV10 single point with independent-particle optics (10 atoms, 240 k-points, 142 empty bands, k·p interpolation between the k-points): 34 min on 16 vCPUs (AMD EPYC)."]}}